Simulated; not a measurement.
{"formula": "BaPdZn2", "space_group": "Cmcm", "property": "electric field gradients and quadrupole couplings", "method": {"name": "r²SCAN", "program": "our DFT code", "known_error": "In our tests on 74 crystals, 83 quadrupole couplings of various elements lay typically 10% from the measured ones, and within 25% four times in five, though small ones can be far off."}, "notes": ["The gradients are for atoms at rest. Vzz is the tensor's principal value of largest size. A coupling is the size of eQVzz/h, for the isotope's tabulated quadrupole moment Q (Stone, IAEA, INDC(NDS)-0833, 2021).", "The gradient at Pd is what is left of large parts that cancel. In our repeats of gradients over 0.3 × 10²¹ V/m² that passed our other checks, our DFT code's and VASP's sizes differed by over a quarter at 3 of 36 sites of Pd and 12 of 55 of Pt."], "caution": "Some of these results are doubtful; see the notes after them.", "structure": {"cell": {"a": 4.208, "b": 11.588, "c": 7.7}, "sites": [["Ba", "4c", 0, 0.0484, 0.25], ["Pd", "4c", 0, 0.7818, 0.25], ["Zn", "8f", 0, 0.3135, 0.0595]], "relaxed_in": "r²SCAN", "starting_structure": "a calculated one from the Open Quantum Materials Database"}, "values": {"sites": {"Ba": {"Vzz_1e21_V_per_m2": -8.16, "asymmetry": 0.77, "isotope": "137Ba", "quadrupole_coupling_size_MHz": 46.6, "highest_NQR_line_MHz": 25.5}, "Pd": {"Vzz_1e21_V_per_m2": 9.87, "asymmetry": 0.53, "isotope": "105Pd", "quadrupole_coupling_size_MHz": 158, "highest_NQR_line_MHz": 45.0}, "Zn": {"Vzz_1e21_V_per_m2": 5.81, "asymmetry": 0.21, "Vzz_axis": "at 73° to its shortest bond (to Pd)", "isotope": "67Zn", "quadrupole_coupling_size_MHz": 17.2, "highest_NQR_line_MHz": 5.1}}}, "ground_state": {"method": "r²SCAN", "program": "our DFT code", "energy_above_hull_meV_per_atom": 0, "magnetic_order": "none"}, "notes_on_the_results": {"notes": ["At Ba and Pd, a coarser mesh of k-points may change the gradient by up to a quarter, or by 0.04 × 10²¹ V/m² where it is small."]}, "run_times": {"this_property": ["Our DFT code, r²SCAN single point with electric field gradients, 2 runs (8 atoms): 12 s (960 k-points) and 26 s (2,058 k-points) on 16 vCPUs (AMD EPYC)."]}}